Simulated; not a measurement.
{"reaction": "Al(OMe)3 + HF → AlF(OMe)2 + MeOH", "what": "Exchange of OMe in trimethoxoaluminium with HF, in the gas", "ligands": {"OMe": "methoxo"}, "about": "Each species is calculated as one uncharged molecule in vacuum, in its lowest form found, whatever its form in a real solid, liquid or vapour. Molecules are chosen to fill series, and some have never been made.", "series": ["Exchange of OMe in M(OMe)3 with HF, in the gas", "Exchange of X in AlX3 with HF, in the gas", "Exchange of OMe in Al(OMe)3 with a co-reactant, in the gas"], "method": {"program": "The DFT code, in Gaussian basis sets, with all electrons and scalar relativity (X2C).", "structures": "Shapes, conformers and spins were searched with the learned potential OrbMol-v2. The lowest few of each spin were then relaxed in PBE0-D3(BJ), which also gave the harmonic vibrations. That used x2c-TZVPPall on C and H, and the energies' basis on other atoms.", "energies": "Single points on those structures, each with a search for lower electronic states, in x2c-TZVPPall (quadruple zeta from K on) with added diffuse functions, and with no counterpoise correction. Open shells are unrestricted, and so is a singlet where that lowers it. Each species has the spin that is lowest in ωB97M-V, which is the main method. ωB97M(2) is a double hybrid.", "CCSD(T)": "On restricted Hartree–Fock orbitals, in x2c-TZVPPall, plus MP2's change on going to x2c-QZVPPall with added diffuse functions. Hf to Hg instead have cc-pwCVTZ-PP and cc-pwCVQZ-PP, with core potentials. The valence is correlated, with any shells just under it, and the rest is frozen. It isn't extrapolated to a complete basis.", "thermal_terms": "An ideal gas at 1 bar, of rigid rotors with PBE0-D3(BJ)'s unscaled harmonic vibrations. The entropy of modes under about 100 cm⁻¹ is damped by Grimme's formula. Only one conformer counts, so entropies and free energies of floppy molecules are rough. All the methods share these terms, and the spin–orbit shift.", "charges_and_bond_orders": "Intrinsic charges and spin populations come from the DFT code's own form of intrinsic atomic orbitals, and bond orders are Wiberg–Mayer indices in similar orbitals.", "spin_orbit_coupling": "Only degenerate radicals' first-order lowering is counted, from their PBE0 orbitals, or for a free atom from the DFT code's built-in PBE atom."}, "check_against_measurements": "This reaction counts as unchecked, as the check had too few cases like it. On 30 measured exchange enthalpies (nearly all the mean, per ligand, of replacing all of a centre's halides, methyls or hydrides with HF or water), ωB97M-V is off by a mean of 5 kJ/mol (11%), and passes the marks that were set beforehand.", "check_of_the_search": "Of 139 random reactions that were searched again, with 2.5 times the effort and other random starts, 0 of 263 species and 2 of 32 saddles came out over 4 kJ/mol lower. The largest fall in a barrier was 41 kJ/mol (13%). The reaction enthalpies moved by a mean of 0.1 kJ/mol (0.04%). That leaves out 1 whose repeat hadn't ended.", "products_less_reactants": {"enthalpy_at_298_K_kJ_per_mol": {"ωB97M-V": -46.6, "PBE0-D3(BJ)": -45.4, "r²SCAN-D4": -48.3, "ωB97M(2)": -46.5, "CCSD(T)": -46.8}, "agreement": "The 5 values agree on its sign. They span 3 kJ/mol, or 6% of ωB97M-V's.", "its_parts_kJ_per_mol": {"ωB97M-V electronic energy": -49.5, "spin–orbit shift": 0.0, "PBE0-D3(BJ) zero-point energy": 6.4, "heating to 298 K": -3.5}, "PBE0-D3(BJ)_entropy_at_298_K_J_per_mol_K": 28, "ωB97M-V_Gibbs_energy_at_1_bar_kJ_per_mol": {"298 K": -55, "500 K": -62, "700 K": -69}, "D3(BJ)_dispersion's_part_of_PBE0's_value_kJ_per_mol": 3.6}, "barrier": {"path": "One step, in the reactant's spin, in which one molecule of the co-reactant binds to the centre, and passes a hydrogen to the leaving ligand's donor atom. No other mechanism was searched, and one may be faster. Any complex of the two reactants isn't calculated here. Where a Lewis acid meets a base such as NH3 or H2O, the barrier from their complex can be higher by 100 kJ/mol or more.", "no_result": "In 48 tries the learned potential OrbMol-v2 found no saddle point that joins these reactants and products. That doesn't show that there is none."}, "species": [{"species": "Al(OMe)3", "name": "trimethoxoaluminium", "formula": "C3H9AlO3", "spin": "singlet", "starts_relaxed": {"by the learned potential": 32, "by DFT, until clearly higher": 1}, "in_PBE0-D3(BJ)": {"bonds_to_the_centre": [{"ligand": "OMe", "count": 3, "distances_Å": {"Al–O": 1.678}, "bond_order": 0.78, "relaxed_force_constant_N_per_m": 415, "ligand's_intrinsic_charge_e": -0.5}], "angles_degrees": {"O–Al–O": [120]}, "centre's_charge_e": {"intrinsic": 1.5, "Bader": 2.52}, "dipole_moment_D": 0.0, "highest_filled_level_eV": -7.93, "orbital_gap_eV": 7.35, "zero_point_energy_kJ_per_mol": 332.8, "entropy_at_298_K_J_per_mol_K": 425, "strongest_harmonic_infrared_bands_[cm⁻¹,km/mol]": [[807, 199], [1178, 355], [1231, 687], [3010, 262], [3079, 233]], "atoms_Å": "Al 0.000 0.000 0.000; C 0.391 -1.110 -2.571; O -0.105 -0.164 -1.667; H -0.436 -1.577 -3.115; H 1.042 -0.623 -3.303; H 0.964 -1.902 -2.077; C -1.494 2.382 0.299; O -0.738 1.299 0.763; H -1.625 2.366 -0.788; H -1.005 3.323 0.569; H -2.485 2.373 0.762; C 1.104 -1.271 2.272; O 0.843 -1.135 0.904; H 2.183 -1.274 2.448; H 0.701 -2.220 2.637; H 0.663 -0.462 2.865"}}, {"species": "HF", "name": "hydrogen fluoride", "formula": "HF", "smiles": "F", "spin": "singlet"}, {"species": "AlF(OMe)2", "name": "fluorodimethoxoaluminium", "formula": "C2H6AlFO2", "spin": "singlet", "starts_relaxed": {"by the learned potential": 32, "by DFT, until clearly higher": 3}, "in_PBE0-D3(BJ)": {"bonds_to_the_centre": [{"ligand": "F", "count": 1, "distances_Å": {"Al–F": 1.643}, "bond_order": 0.65, "relaxed_force_constant_N_per_m": 469, "ligand's_intrinsic_charge_e": -0.61}, {"ligand": "OMe", "count": 2, "distances_Å": {"Al–O": 1.672}, "bond_order": 0.79, "relaxed_force_constant_N_per_m": 424, "ligand's_intrinsic_charge_e": -0.5}], "angles_degrees": {"F–Al–O": [119, 120], "O–Al–O": [121]}, "centre's_charge_e": {"intrinsic": 1.6, "Bader": 2.54}, "dipole_moment_D": 1.88, "highest_filled_level_eV": -8.21, "orbital_gap_eV": 7.36, "zero_point_energy_kJ_per_mol": 228.9, "entropy_at_298_K_J_per_mol_K": 388, "strongest_harmonic_infrared_bands_[cm⁻¹,km/mol]": [[892, 135], [1180, 192], [1234, 497], [3016, 153], [3087, 141]], "atoms_Å": "Al 0.000 0.000 0.000; F 0.600 -1.043 -1.119; C 1.601 -0.705 2.235; O 0.608 0.013 1.557; H 1.161 -1.247 3.076; H 2.109 -1.428 1.589; H 2.352 -0.015 2.632; C -1.946 2.035 0.216; O -1.223 1.040 -0.455; H -1.803 2.997 -0.284; H -1.642 2.142 1.262; H -3.013 1.797 0.192"}}, {"species": "MeOH", "name": "methanol", "formula": "CH4O", "smiles": "CO", "spin": "singlet"}], "run_times": ["search over shapes, conformers and spins, with the learned potential OrbMol-v2, 4 runs (2 to 16 atoms): 10 to 85 s each on 4 vCPUs (AMD EPYC).", "PBE0-D3(BJ) relaxations and vibrations, in the DFT code (16 atoms): 43 s on 8 vCPUs (AMD EPYC).", "single points in four functionals, with PBE0's charges and bond orders, in the DFT code (16 atoms): 41 s on 8 vCPUs (AMD EPYC).", "PBE0-D3(BJ) relaxations and vibrations, in the DFT code, 3 runs (2 to 12 atoms): 4 to 80 s each on 4 vCPUs (AMD EPYC).", "single points in four functionals, with PBE0's charges and bond orders, in the DFT code, 3 runs (2 to 12 atoms): 9 to 47 s each on 4 vCPUs (AMD EPYC).", "CCSD(T) in a triple-zeta basis, and MP2 in a quadruple-zeta one, in the DFT code, 2 runs (12 to 16 atoms): 22 to 94 s each on 16 vCPUs (AMD EPYC).", "CCSD(T) in a triple-zeta basis, and MP2 in a quadruple-zeta one, in the DFT code, 2 runs (2 to 6 atoms): 3 to 5 s each on 4 vCPUs (AMD EPYC).", "search for the saddle point, with the learned potential OrbMol-v2 (18 atoms): 391 s on 4 vCPUs (Intel Xeon)."]}